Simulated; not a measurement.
{"formula": "Y2C", "space_group": "R-3m", "property": "relaxed structure and ground state", "method": {"name": "r²SCAN0", "program": "dft", "in_general": "The crystal is relaxed with density functional theory in a plane-wave PAW code, using r²SCAN0, a hybrid of r²SCAN with a quarter of exact exchange, with spin. DFT starts from a learned potential's guess (PET-MAD or PET-OMat) where that lies near the starting structure, and from the starting structure too where the guess goes far. A few collinear magnetic orders are tried wherever a moment survives, and the relaxation keeps the starting symmetry unless such an order lowers it. All this is at 0 K, for perfectly ordered crystals, without zero-point energy, spin–orbit coupling, a Hubbard U or long-range dispersion forces. Here r²SCAN relaxes each crystal first and searches its magnetic orders. r²SCAN0 then relaxes it again on a coarser k-mesh, and its energy is corrected to the usual mesh by the change that r²SCAN shows between the two. In HSE06, where we tested it, that leaves an error of about 2 meV per atom in an insulator, and up to 20 in a metal. Where both functionals give a crystal no moments and a gap of over 0.15 eV, and r²SCAN shows that the coarser mesh displaces its structure, that is corrected in the same way."}, "structure": {"cell": {"a": 3.636, "c": 18.194}, "sites": [["Y", "6c", 0, 0, 0.2593], ["C", "3a", 0, 0, 0]], "relaxed_in": "r²SCAN0", "starting_structure": "a measured one from the Crystallography Open Database", "before_relaxation": {"space_group": "R-3m", "cell": {"a": 3.625, "c": 17.964}, "sites": [["Y", "6c", 0, 0, 0.2579], ["C", "3a", 0, 0, 0]]}}, "values": {"volume_Å3_per_atom": 23.14, "density_g_per_cm3": 4.54, "formation_energy_eV_per_atom": -0.418, "band_gap_eV": 0.59, "least_direct_gap_eV": 0.84, "magnetic_order": "none"}, "measured": ["Measured at an unlisted temperature: a = 3.625 Å and c = 17.964 Å (Maehlen et al., Journal of Alloys and Compounds 351, 151, 2003; COD 1531888). The relaxed volume is 1.9% larger. In the measured cell, the relaxed fractional coordinates put every atom within 0.03 Å of its measured place."], "notes_on_the_results": {"notes": ["Relaxed Y₂C: space group R-3m, 3 atoms in the primitive cell, 23.14 Å³ per atom, 4.54 g/cm³", "Neighbours: Y has 3 C at 2.49 Å and 9 Y (3 at 3.42 and 6 at 3.64 Å). C has 6 Y at 2.49 Å [CY₆ octahedron, angles 86 to 94°].", "The strongest bonds, judged by their lengths, form layers, and the shortest contact between those is Y–Y at 3.97 Å.", "Formation energy: −0.418 eV per atom, from hcp Y (space group P6_3/mmc, antiferromagnetic in the lowest state that our search found in r²SCAN0, unlike the real metal) and graphite (space group P6_3/mmc).", "Magnetism: no moments. r²SCAN puts a state with moments lower, but this is the lowest that r²SCAN0 reached.", "r²SCAN had relaxed the crystal to 23.18 Å³ per atom.", "Band gap (r²SCAN0): 0.59 eV, indirect, from a point near k = (0.25, 0.37, 1) to the zone-boundary point k = (0.5, 0, 0.5). The least direct gap is 0.84 eV, at the zone-boundary point k = (0.5, 0, 0.5). Here k is in the reciprocal axes of the conventional cell. On this structure r²SCAN has no gap."]}, "run_times": {"this_calculation": ["r²SCAN single point, 14 runs: from 4 s (3 atoms, 196 k-points, spin-polarised) to 19 s (3 atoms, 500 k-points, spin-polarised, light settings) on 4 vCPUs, summing to 1.9 min.", "r²SCAN relaxation, 2 runs (3 atoms): 4 s (500 k-points, 4 steps) and 9 s (578 k-points, spin-polarised, 6 steps) on 4 vCPUs (AMD EPYC).", "r²SCAN relaxation, 2 runs (3 atoms, 2,916 k-points, 4 steps): 6 s and 8 s (spin-polarised) on 16 vCPUs (AMD EPYC).", "r²SCAN0 single point (3 atoms, 432 k-points, spin-polarised): 73 s on 16 vCPUs (AMD EPYC).", "r²SCAN0 single point, 2 runs (3 atoms): 8 s (256 k-points) and 10 s (432 k-points) on 16 vCPUs.", "r²SCAN0 relaxation (3 atoms, 432 k-points, 5 steps): 45 s on 16 vCPUs (Intel Xeon).", "r²SCAN0 relaxation (3 atoms, 432 k-points, spin-polarised, 4 steps): 4.4 min on 16 vCPUs (Intel Xeon).", "r²SCAN single point with band energies (3 atoms, 784 k-points, bands at 300 k-points): 6 s on 4 vCPUs (AMD EPYC).", "r²SCAN0 single point with band energies, 2 runs (3 atoms, 256 k-points): 8 s (bands at 6 k-points) and 15 s (bands at 5 k-points) on 16 vCPUs.", "Together these used 2.1 vCPU-hours."]}}